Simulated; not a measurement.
{"series": "Cd on C's site in 3C-SiC, at each charge, as a scatterer of heat", "what_changes": "the charge", "about": "These values are gathered from the members' own records, and the series may have further members that aren't given here. A pair of members is compared in the methods that have both. The methods disagree on it if two put it in opposite orders, each by more than any stated margin, and it's otherwise too close to tell if one is within that margin. Signs are counted likewise. A percentage is null where the mean size is within the margin. Agreement between methods doesn't show that they're right.", "quantities": [{"quantity": "the thermal resistivity that 1e20 defects per cm³ add at 300 K, in m K/kW", "methods_and_checks": ["Each value is from VASP's force constants in that method, our T-matrix for one defect, and phono3py's Boltzmann equation, with our own sum over the three lowest branches. HSE06 and PBEsol take part of their force constants from r²SCAN, so the three aren't independent. Scattering by free carriers is left out, and for dopants that give them the measured added resistivity is typically four times r²SCAN's. For other impurities r²SCAN's is typically off by a factor of 1.6, either way. Both missed our pass mark of 1.5. Defects nearly always lower the conductivity, so the tally of signs says little here."], "members": [{"member": "a charge of +4", "note": "It's rough in HSE06, for a reason that its own record gives.", "r²SCAN": 4.15, "HSE06": 4.04, "PBEsol": 4.36}, {"member": "a charge of +1", "r²SCAN": 4.0, "HSE06": 4.01, "PBEsol": 4.26}], "agreement": {"all methods": {"on_each_member's_sign": {"agree": 2, "disagree": 0}, "on_each_pair's_order": {"agree": 1, "disagree": 0}}, "HSE06 against r²SCAN": {"on_each_member's_sign": {"agree": 2, "disagree": 0}, "on_each_pair's_order": {"agree": 1, "disagree": 0}, "mean_difference": -0.05, "mean_absolute_difference_as_percent_of_the_mean_size": 1.5, "mean_absolute_difference_in_changes_between_members_as_percent_of_their_mean_size": 80.0}, "PBEsol against r²SCAN": {"on_each_member's_sign": {"agree": 2, "disagree": 0}, "on_each_pair's_order": {"agree": 1, "disagree": 0}, "mean_difference": 0.235, "mean_absolute_difference_as_percent_of_the_mean_size": 5.8, "mean_absolute_difference_in_changes_between_members_as_percent_of_their_mean_size": 33.3}}}, {"quantity": "the fall in the conductivity, as a mean over directions, at 300 K with 1e20 defects per cm³, in per cent", "methods_and_checks": ["Each value is from VASP's force constants in that method, our T-matrix for one defect, and phono3py's Boltzmann equation, with our own sum over the three lowest branches. HSE06 and PBEsol take part of their force constants from r²SCAN, so the three aren't independent. Scattering by free carriers is left out, and for dopants that give them the measured added resistivity is typically four times r²SCAN's. For other impurities r²SCAN's is typically off by a factor of 1.6, either way. Both missed our pass mark of 1.5. Defects nearly always lower the conductivity, so the tally of signs says little here."], "members": [{"member": "a charge of +4", "note": "It's rough in HSE06, for a reason that its own record gives.", "r²SCAN": 66.4, "HSE06": 67.6, "PBEsol": 66.8}, {"member": "a charge of +1", "r²SCAN": 65.6, "HSE06": 67.4, "PBEsol": 66.4}], "agreement": {"margin": 1.0, "all methods": {"on_each_member's_sign": {"agree": 2, "disagree": 0}, "on_each_pair's_order": {"agree": 0, "disagree": 0, "too_close_to_tell": 1}}, "HSE06 against r²SCAN": {"on_each_member's_sign": {"agree": 2, "disagree": 0}, "on_each_pair's_order": {"agree": 0, "disagree": 0, "too_close_to_tell": 1}, "mean_difference": 1.5, "mean_absolute_difference_as_percent_of_the_mean_size": 2.3, "mean_absolute_difference_in_changes_between_members_as_percent_of_their_mean_size": null}, "PBEsol against r²SCAN": {"on_each_member's_sign": {"agree": 2, "disagree": 0}, "on_each_pair's_order": {"agree": 0, "disagree": 0, "too_close_to_tell": 1}, "mean_difference": 0.6, "mean_absolute_difference_as_percent_of_the_mean_size": 0.9, "mean_absolute_difference_in_changes_between_members_as_percent_of_their_mean_size": null}}}, {"quantity": "the guest's mean stiffness against being moved alone, as a change in per cent from that of the atom that it replaces", "methods_and_checks": ["Each value is from VASP's force constants in that method, our T-matrix for one defect, and phono3py's Boltzmann equation, with our own sum over the three lowest branches. HSE06 and PBEsol take part of their force constants from r²SCAN, so the three aren't independent. Scattering by free carriers is left out, and for dopants that give them the measured added resistivity is typically four times r²SCAN's. For other impurities r²SCAN's is typically off by a factor of 1.6, either way. Both missed our pass mark of 1.5."], "members": [{"member": "a charge of +4", "note": "It's rough in HSE06, for a reason that its own record gives.", "r²SCAN": -58.0, "HSE06": -62.0, "PBEsol": -59.0}, {"member": "a charge of +1", "r²SCAN": -33.0, "HSE06": -36.0, "PBEsol": -38.0}], "agreement": {"margin": 2.0, "all methods": {"on_each_member's_sign": {"agree": 2, "disagree": 0}, "on_each_pair's_order": {"agree": 1, "disagree": 0}}, "HSE06 against r²SCAN": {"on_each_member's_sign": {"agree": 2, "disagree": 0}, "on_each_pair's_order": {"agree": 1, "disagree": 0}, "mean_difference": -3.5, "mean_absolute_difference_as_percent_of_the_mean_size": 7.7, "mean_absolute_difference_in_changes_between_members_as_percent_of_their_mean_size": 4.0}, "PBEsol against r²SCAN": {"on_each_member's_sign": {"agree": 2, "disagree": 0}, "on_each_pair's_order": {"agree": 1, "disagree": 0}, "mean_difference": -3.0, "mean_absolute_difference_as_percent_of_the_mean_size": 6.6, "mean_absolute_difference_in_changes_between_members_as_percent_of_their_mean_size": 16.0}}}]}